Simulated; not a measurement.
{"material": "ZrNi on diamond(001)", "family": "contacts to diamond", "design": {"semiconductor": "diamond", "face": "(001)", "contact": "ZrNi", "termination": null}, "name": "ZrNi on diamond(001)", "semiconductor": "diamond", "semiconductor_face": "(001)", "contact": "ZrNi", "contact_structure": "relaxed from COD 2310219", "contact_space_group": "Cmcm", "spin": "none, so any magnetic order is left out", "terminating_element": null, "segregated_element": null, "method": "Periodic cells of alternating semiconductor and contact, each with two interfaces and its own orientation of the contact, which takes the strain. The learned potential PET-MAD chose each cell's endings and arrangement. Our DFT code then relaxed all but the semiconductor's middle in r²SCAN (PAW, 480 eV). A barrier joins r²SCAN's Fermi level to the bulk's HSE06 band edges through the electrostatic potential in that middle, with spin–orbit coupling in the valence edge. It and the interface energy are means of the cell's two interfaces. The interface energy is against the bulk semiconductor and the strained contact, whose strain energy is the learned potential's, at the chemical potentials given, which are in the middle of any range that is left free, and against the pure element for any added atoms. That with no reservoir has each cell at the potentials that favour it least, of those that the two crystals allow. A relaxation has settled once its forces are under 0.12 eV/Å and the next step promises under 0.03 eV, or once they are under 0.35 eV/Å and two steps have gained under 0.03 eV.", "check_against_measurements": {"summary": "This method failed its comparison with measurements on such contacts. Against published hole barriers of 38 contacts on bare or terminated diamond, it was 0.62 eV off (root mean square), and 0.31 eV too high on average. The difference between two contacts or terminations was 0.66 eV off, which ties with the 0.67 eV of predicting none. Compounds and interface energies are unchecked. That comparison came before terminated faces were made to keep their order, and a rerun of most of those cases was no better. The calculated gap is 5.30 eV, against a measured 5.47 (as quoted by Baumann and Nemanich, Journal of Applied Physics 83, 2072, 1998). So these values are this method's, and aren't known to be a real contact's.", "properties": {}}, "notes": ["with one cell, the barrier is that of the arrangement found, and another search could give a different one", "every interface is clean and at 0 K; the search lets the outer 3 to 4 Å of each crystal mix, which for a reactive metal can take up most or all of the contact, as that may be only 11 Å thick", "the search is short and can miss the lowest arrangement, and the barriers have no image lowering or band bending", "the k-mesh is shifted to leave out the zone's centre, so states at a band's very edge aren't sampled; a negative barrier means that the Fermi level lies in the band, and its size is rough", "VASP supplied the band edges' small steps from the k-mesh to the true extrema, and the spin–orbit shift"], "electron_barrier_eV": 4.07, "hole_barrier_eV": 1.23, "hse06_band_gap_eV": 5.3, "interface_energy_J_per_m2": 2.18, "interface_energy_with_no_reservoir_J_per_m2": 2.57, "values_are": "means over the cells", "cells_without_a_result": 0, "barrier_standard_error_eV": 0.14, "barrier_standard_error_is": "from the 0.14 eV by which such a contact's cells usually scatter", "chemical_potentials_against_the_elements_eV": {"C": 0.0, "Zr": -0.46, "Ni": -0.46}, "cells": [{"contact_face": "(110)", "contact_strains_percent": [-4.5, -6.5], "area_angstrom2": 38.0, "formula": "C120Ni12Zr16", "electron_barrier_eV": 4.07, "hole_barrier_eV": 1.23, "interface_energy_J_per_m2": 2.18, "k_mesh": [6, 4, 1], "largest_force_eV_per_angstrom": 0.166, "relaxation_settled": true, "thickest_mixed_layer_angstrom": 0.0, "contact_atoms": 28, "contact_atoms_over_3.6_angstrom_from_the_semiconductors": 16, "structure_from_the_learned_potential": {"lattice_angstrom": [[5.035, 0.0, 0.0], [0.0, 7.553, 0.0], [-2.187, -1.892, 30.341]], "species": ["Ni", "Ni", "Ni", "Ni", "Zr", "Zr", "Zr", "Zr", "C", "C", "C", "C", "C", "C", "C", "C", "C", "C", "C", "C", "C", "C", "C", "C", "C", "C", "C", "C", "C", "C", "C", "C", "C", "C", "C", "C", "C", "C", "C", "C", "C", "C", "C", "C", "C", "C", "C", "C", "C", "C", "C", "C", "C", "C", "C", "C", "C", "C", "C", "C", "C", "C", "C", "C", "C", "C", "C", "C", "C", "C", "C", "C", "C", "C", "C", "C", "C", "C", "C", "C", "C", "C", "C", "C", "C", "C", "C", "C", "C", "C", "C", "C", "C", "C", "C", "C", "C", "C", "C", "C", "C", "C", "C", "C", "C", "C", "C", "C", "C", "C", "C", "C", "C", "C", "C", "C", "C", "C", "C", "C", "C", "C", "C", "C", "C", "C", "C", "C", "Zr", "Zr", "Zr", "Zr", "Ni", "Ni", "Ni", "Ni", "Zr", "Zr", "Zr", "Zr", "Ni", "Ni", "Ni", "Ni", "Zr", "Zr", "Zr", "Zr"], "cartesian_positions_angstrom": [[1.593, 3.106, -11.568], [1.553, 6.968, -11.646], [0.018, 5.036, -11.404], [0.058, 1.256, -11.089], [2.506, 5.051, -10.038], [2.524, 1.25, -9.881], [5.028, 3.333, -9.338], [5.031, 6.749, -9.341], [1.242, 5.032, -8.142], [3.797, 5.036, -8.137], [3.752, 2.043, -7.904], [3.752, 0.463, -7.89], [1.287, 2.048, -7.91], [1.287, 0.466, -7.9], [2.521, 5.034, -7.284], [5.036, 5.034, -7.263], [5.04, 0.102, -7.091], [5.037, 2.418, -7.102], [2.516, 0.105, -7.08], [2.52, 2.418, -7.079], [2.513, 3.755, -6.301], [2.52, 6.317, -6.315], [5.034, 3.751, -6.272], [5.037, 6.314, -6.277], [5.038, 1.268, -6.112], [2.516, 1.255, -6.094], [1.256, 3.776, -5.376], [1.264, 6.295, -5.392], [3.774, 6.298, -5.388], [3.772, 3.772, -5.375], [1.26, 1.261, -5.264], [3.777, 1.262, -5.269], [1.261, 5.039, -4.474], [3.773, 5.036, -4.476], [1.26, 7.539, -4.441], [1.258, 2.535, -4.43], [3.777, 2.53, -4.429], [3.778, 7.543, -4.444], [2.518, 0.0, -3.561], [2.518, 2.518, -3.561], [2.518, 5.036, -3.561], [0.0, 0.0, -3.561], [0.0, 2.518, -3.561], [0.0, 5.036, -3.561], [2.518, 1.259, -2.67], [2.518, 3.777, -2.67], [2.518, 6.294, -2.67], [0.0, 1.259, -2.67], [0.0, 3.777, -2.67], [5.036, 6.294, -2.67], [3.777, 6.294, -1.78], [3.777, 1.259, -1.78], [3.777, 3.777, -1.78], [1.259, 6.294, -1.78], [1.259, 1.259, -1.78], [1.259, 3.777, -1.78], [3.777, 7.553, -0.89], [3.777, 2.518, -0.89], [3.777, 5.036, -0.89], [1.259, 7.553, -0.89], [1.259, 2.518, -0.89], [1.259, 5.036, -0.89], [0.0, 5.036, 0.0], [0.0, 0.0, 0.0], [0.0, 2.518, 0.0], [2.518, 5.036, 0.0], [2.518, 0.0, 0.0], [2.518, 2.518, 0.0], [0.0, 6.294, 0.89], [0.0, 1.259, 0.89], [0.0, 3.777, 0.89], [2.518, 6.294, 0.89], [2.518, 1.259, 0.89], [2.518, 3.777, 0.89], [1.259, 3.777, 1.78], [1.259, 6.294, 1.78], [1.259, 1.259, 1.78], [3.777, 3.777, 1.78], [3.777, 6.294, 1.78], [3.777, 1.259, 1.78], [1.259, 5.036, 2.67], [1.259, 7.553, 2.67], [1.259, 2.518, 2.67], [3.777, 5.036, 2.67], [3.777, 7.553, 2.67], [3.777, 2.518, 2.67], [2.518, 2.518, 3.561], [2.518, 5.036, 3.561], [2.518, 0.0, 3.561], [5.036, 2.518, 3.561], [5.036, 5.036, 3.561], [5.036, 0.0, 3.561], [5.033, 3.76, 4.44], [2.519, 6.312, 4.435], [5.033, 6.312, 4.441], [2.514, 3.759, 4.436], [5.036, 1.259, 4.472], [2.516, 1.257, 4.47], [1.263, 6.314, 5.321], [3.773, 6.308, 5.324], [1.256, 3.763, 5.325], [3.772, 3.762, 5.322], [3.773, 1.261, 5.38], [1.263, 1.254, 5.378], [1.25, 5.039, 6.145], [3.766, 5.034, 6.149], [3.779, 2.521, 6.276], [3.778, 7.551, 6.28], [1.265, 2.518, 6.278], [1.254, 7.548, 6.281], [5.03, 5.042, 6.969], [2.511, 5.031, 6.991], [2.522, 2.536, 7.165], [2.508, 7.532, 7.167], [-0.004, 7.528, 7.202], [5.041, 2.541, 7.194], [5.025, 6.191, 7.969], [2.511, 6.191, 7.98], [5.031, 3.883, 7.957], [2.508, 3.874, 7.978], [2.506, 1.256, 8.153], [-0.011, 1.26, 8.17], [3.79, 5.82, 8.781], [3.794, 4.244, 8.777], [1.225, 5.825, 8.786], [1.227, 4.246, 8.786], [3.749, 1.256, 9.032], [1.265, 1.26, 9.039], [2.518, 2.961, 10.216], [2.515, 7.102, 10.223], [5.023, 5.041, 10.766], [0.002, 1.248, 10.933], [2.459, 5.037, 11.973], [2.504, 1.256, 12.29], [0.972, 6.881, 12.533], [0.935, 3.186, 12.46], [3.542, 3.246, 13.442], [3.572, 6.825, 13.457], [0.991, 4.975, 14.424], [0.918, 1.313, 14.382], [3.495, 5.026, 15.42], [3.42, 1.269, 15.23], [1.953, 3.135, 15.996], [1.881, 6.93, 15.808], [4.454, 3.089, 16.845], [4.379, 6.982, 16.8], [1.802, 5.13, 17.762], [1.829, 1.158, 17.777]]}, "structure_relaxed_in_r2scan": {"lattice_angstrom": [[5.035, 0.0, 0.0], [0.0, 7.553, 0.0], [-2.525, -1.866, 30.376]], "species": ["Ni", "Ni", "Ni", "Ni", "Zr", "Zr", "Zr", "Zr", "C", "C", "C", "C", "C", "C", "C", "C", "C", "C", "C", "C", "C", "C", "C", "C", "C", "C", "C", "C", "C", "C", "C", "C", "C", "C", "C", "C", "C", "C", "C", "C", "C", "C", "C", "C", "C", "C", "C", "C", "C", "C", "C", "C", "C", "C", "C", "C", "C", "C", "C", "C", "C", "C", "C", "C", "C", "C", "C", "C", "C", "C", "C", "C", "C", "C", "C", "C", "C", "C", "C", "C", "C", "C", "C", "C", "C", "C", "C", "C", "C", "C", "C", "C", "C", "C", "C", "C", "C", "C", "C", "C", "C", "C", "C", "C", "C", "C", "C", "C", "C", "C", "C", "C", "C", "C", "C", "C", "C", "C", "C", "C", "C", "C", "C", "C", "C", "C", "C", "C", "Zr", "Zr", "Zr", "Zr", "Ni", "Ni", "Ni", "Ni", "Zr", "Zr", "Zr", "Zr", "Ni", "Ni", "Ni", "Ni", "Zr", "Zr", "Zr", "Zr"], "cartesian_positions_angstrom": [[1.706, 3.085, -11.585], [1.645, 6.97, -11.673], [0.056, 5.028, -11.418], [0.125, 1.253, -11.08], [2.512, 5.048, -10.035], [2.544, 1.252, -9.828], [5.034, 3.336, -9.332], [5.03, 6.735, -9.332], [1.246, 5.04, -8.134], [3.794, 5.041, -8.134], [3.754, 2.056, -7.903], [3.755, 0.46, -7.9], [1.281, 2.057, -7.908], [1.281, 0.459, -7.907], [2.521, 5.038, -7.27], [5.038, 5.037, -7.232], [5.037, 0.106, -7.08], [5.037, 2.412, -7.081], [2.518, 0.094, -7.087], [2.517, 2.42, -7.086], [2.518, 3.759, -6.309], [2.519, 6.313, -6.305], [5.036, 3.76, -6.282], [5.035, 6.312, -6.281], [5.037, 1.26, -6.102], [2.516, 1.256, -6.102], [1.262, 3.772, -5.384], [1.262, 6.298, -5.384], [3.775, 6.296, -5.381], [3.774, 3.773, -5.384], [1.262, 1.26, -5.263], [3.774, 1.26, -5.266], [1.259, 5.035, -4.48], [3.777, 5.033, -4.478], [1.258, 7.542, -4.437], [1.26, 2.529, -4.435], [3.776, 2.529, -4.435], [3.777, 7.543, -4.438], [2.518, 0.0, -3.561], [2.518, 2.518, -3.561], [2.518, 5.036, -3.561], [0.0, 0.0, -3.561], [0.0, 2.518, -3.561], [0.0, 5.036, -3.561], [2.518, 1.259, -2.67], [2.518, 3.777, -2.67], [2.518, 6.294, -2.67], [0.0, 1.259, -2.67], [0.0, 3.777, -2.67], [5.036, 6.294, -2.67], [3.777, 6.294, -1.78], [3.777, 1.259, -1.78], [3.777, 3.777, -1.78], [1.259, 6.294, -1.78], [1.259, 1.259, -1.78], [1.259, 3.777, -1.78], [3.777, 7.553, -0.89], [3.777, 2.518, -0.89], [3.777, 5.036, -0.89], [1.259, 7.553, -0.89], [1.259, 2.518, -0.89], [1.259, 5.036, -0.89], [0.0, 5.036, 0.0], [0.0, 0.0, 0.0], [0.0, 2.518, 0.0], [2.518, 5.036, 0.0], [2.518, 0.0, 0.0], [2.518, 2.518, 0.0], [0.0, 6.294, 0.89], [0.0, 1.259, 0.89], [0.0, 3.777, 0.89], [2.518, 6.294, 0.89], [2.518, 1.259, 0.89], [2.518, 3.777, 0.89], [1.259, 3.777, 1.78], [1.259, 6.294, 1.78], [1.259, 1.259, 1.78], [3.777, 3.777, 1.78], [3.777, 6.294, 1.78], [3.777, 1.259, 1.78], [1.259, 5.036, 2.67], [1.259, 7.553, 2.67], [1.259, 2.518, 2.67], [3.777, 5.036, 2.67], [3.777, 7.553, 2.67], [3.777, 2.518, 2.67], [2.518, 2.518, 3.561], [2.518, 5.036, 3.561], [2.518, 0.0, 3.561], [5.036, 2.518, 3.561], [5.036, 5.036, 3.561], [5.036, 0.0, 3.561], [5.036, 3.761, 4.441], [2.518, 6.31, 4.44], [5.036, 6.311, 4.44], [2.518, 3.761, 4.44], [5.036, 1.259, 4.476], [2.518, 1.259, 4.474], [1.259, 6.311, 5.322], [3.777, 6.312, 5.322], [1.26, 3.76, 5.322], [3.777, 3.76, 5.321], [3.777, 1.257, 5.382], [1.26, 1.258, 5.382], [1.26, 5.036, 6.146], [3.78, 5.036, 6.146], [3.779, 2.521, 6.278], [3.781, 7.549, 6.281], [1.255, 2.522, 6.279], [1.254, 7.549, 6.28], [5.039, 5.038, 6.985], [2.52, 5.035, 6.987], [2.517, 2.536, 7.175], [2.517, 7.536, 7.174], [-0.001, 7.534, 7.204], [5.034, 2.538, 7.2], [5.039, 6.198, 7.976], [2.52, 6.189, 7.968], [5.036, 3.876, 7.973], [2.518, 3.883, 7.97], [2.518, 1.258, 8.127], [-0.0, 1.26, 8.164], [3.802, 5.834, 8.788], [3.801, 4.241, 8.791], [1.241, 5.832, 8.795], [1.238, 4.237, 8.795], [3.763, 1.253, 9.028], [1.273, 1.254, 9.028], [2.521, 2.959, 10.222], [2.525, 7.112, 10.221], [5.014, 5.041, 10.717], [0.008, 1.246, 10.933], [2.409, 5.041, 11.972], [2.484, 1.266, 12.305], [0.904, 6.878, 12.566], [0.839, 3.209, 12.478], [3.429, 3.274, 13.478], [3.47, 6.809, 13.494], [0.86, 4.971, 14.48], [0.759, 1.336, 14.348], [3.357, 5.033, 15.457], [3.258, 1.287, 15.22], [1.82, 3.141, 16.053], [1.72, 6.948, 15.813], [4.313, 3.095, 16.929], [4.213, 7.008, 16.794], [1.599, 5.173, 17.773], [1.639, 1.153, 17.786]]}}], "notes_on_the_results": {"notes": ["the search could add or remove atoms at the chemical potentials given, as if from a reservoir, and the interface energy includes what that gained; had the two crystals been their only source, with pure elements left over, the same cells would give 2.57 J/m², or less if those elements reacted in turn"]}, "run_times": ["structure search with the learned potential PET-MAD, 5 runs (148 to 210 atoms): 1,218 to 1,943 s each on 16 vCPUs (AMD EPYC).", "r²SCAN relaxation in our DFT code (148 atoms): 297 s on 16 vCPUs (AMD EPYC).", "r²SCAN single point in our DFT code (148 atoms): 287 s on 16 vCPUs (AMD EPYC)."]}